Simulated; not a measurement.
{"formula": "K3PtF7", "space_group": "P4/mbm", "property": "band gap", "method": {"name": "HSE06, without phonons or spin–orbit coupling, but for the values that name the coupling", "program": "dft", "known_error": "We have no test on such crystals, and in our tests on nine compounds of Pd, Pt or Ir without moments, none an oxide, fluoride or chloride, HSE06 missed the measured gap by 0.3 eV on average, either way."}, "notes": ["If this gap lies between the filled and the empty d levels of Pt, excitations within that shell can absorb light far below it.", "The change that spin–orbit coupling makes to the gap is from HSE06 made self-consistent with it."], "values": {"band_gap_eV": 4.88, "gap_type": "indirect", "valence_top_at": "M", "conduction_bottom_at": "A", "least_direct_gap_eV": 4.91, "least_direct_gap_at": "Z", "band_gap_with_spin_orbit_eV": 4.82, "gap_type_with_spin_orbit": "direct, or nearly so", "least_direct_gap_with_spin_orbit_eV": 4.82}, "structure": {"cell": {"a": 7.841, "c": 5.754}, "sites": [["K", "2a", 0, 0, 0], ["K", "4h", 0.1866, 0.6866, 0.5], ["Pt", "2d", 0, 0.5, 0], ["F", "2b", 0, 0, 0.5], ["F", "4g", 0.1749, 0.6749, 0], ["F", "8k", 0.3824, 0.8824, 0.2493]], "relaxed_in": "r²SCAN", "starting_structure": "a calculated one from the Alexandria database"}, "ground_state": {"method": "r²SCAN", "program": "dft", "energy_above_hull_meV_per_atom": 22, "band_gap_eV": 3.29, "band_gap_with_spin_orbit_eV": 3.12, "magnetic_order": "none"}, "run_times": {"this_property": ["HSE06 single point (22 atoms, 16 k-points): 17 s on 16 vCPUs (Intel Xeon).", "HSE06 single point with band energies (22 atoms, 3×3×3 k-mesh, bands at 3 k-points): 12 s on 16 vCPUs (AMD EPYC).", "HSE06+SOC single point with band energies (22 atoms, 3×3×3 k-mesh, bands at 3 k-points): 2.3 min on 32 vCPUs (Intel Xeon).", "Together these used 82 vCPU-minutes."]}}